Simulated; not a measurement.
{"formula": "CuHg2InS4", "space_group": "Pmn2_1", "property": "point defect", "of": {"defect": "In vacancy"}, "method": {"name": "HSE06 supercell at one k-point, with the atoms held where r²SCAN left them after a search in PBEsol, and corrected for its size", "program": "VASP 6.6.1, with our DFT code for the band gap and the permittivities, and pydefect 0.10.1 for the correction", "known_error": "This sort of defect wasn't checked systematically, but donors' levels deeper than 0.1 eV were 0.3 eV from measured ones on average, and anion vacancies' 0.5 eV; those tests had no host whose gap r²SCAN closes."}, "notes": ["Charges from +1 to −3 were calculated, in a supercell of 48 atoms whose images lie 9.7 Å apart. There, at one mean-value k-point, away from Γ, VASP relaxed 34 defect structures with PBEsol, and then, with r²SCAN, the best at each charge that the defect held. A relaxation stops, often at its first step in the second functional, once it is predicted to gain under 4 meV more in the first or 8 meV in the second, and that gain is counted. One that runs out of steps may have up to 50 meV left. The size correction (after Kumagai and Oba) uses a static permittivity of 15.2 to 17.7 by axis, from our DFT code's perturbation theory with r²SCAN. That functional gives this crystal next to no gap, so the permittivity is a rough one, from a coarse k-mesh that avoids the points of high symmetry.", "At a charge of −1 or above, the vacancy's holes can bond the anions around it in many ways. So further starting structures brought those anions together, or moved one towards the empty site. The most promising new structures, if any, were also relaxed in r²SCAN, and count where it finds them clearly lower. A still lower one isn't ruled out.", "Only the nearest neighbours are listed, so longer bonds may be left out.", "The remaining notes are on the crystal's structure and ground state.", "r²SCAN puts Cu's and Ag's filled d levels too high, so such a compound's gap is typically 0.6 to 1.1 eV too narrow, and can close."], "caution": "Some of these results are doubtful; see the notes after them.", "structure": {"cell": {"a": 8.022, "b": 7.059, "c": 6.648}, "sites": [["Cu", "2a", 0, 0.1621, 0], ["Hg", "4b", 0.2488, 0.3318, 0.4942], ["In", "2a", 0, 0.8377, 0.4979], ["S", "2a", 0, 0.1577, 0.6538], ["S", "2a", 0, 0.8601, 0.1239], ["S", "4b", 0.2359, 0.3202, 0.1069]], "relaxed_in": "r²SCAN", "starting_structure": "a calculated one from the Alexandria database"}, "values": {"host_band_gap_eV": 0.72, "further_charges_may_be_stable": true}, "ground_state": {"method": "r²SCAN", "program": "our DFT code", "energy_above_hull_meV_per_atom": 15, "magnetic_order": "none"}, "notes_on_the_results": {"notes": ["VASP then ran HSE06 on six of the defect's structures and on the perfect cell, with the atoms held. Those are the states that were stable in r²SCAN or might become so, and the hybrid hasn't tested any other charge. The valence-band top is the perfect cell's highest level, moved by r²SCAN's step from its k-point to the true top, and the gap of 0.7 eV is HSE06's by our DFT code. Spin–orbit coupling is left out, and may narrow that gap by up to a few tenths of an eV.", "A carrier is widely spread in the hybrid. In so small a cell its exchange with itself and the size correction then make its level too deep, so that isn't settled. In our tests such acceptors came out 0.15 to 0.35 eV deeper than measured.", "As the Fermi level rises through the gap, the defect's charge goes from +1 to 0, then −1. (+1/0) isn't settled, and came out 0.35 eV above the valence-band top and 0.37 eV below the conduction-band bottom. (0/−1) isn't settled, and came out 0.38 eV above the valence-band top and 0.34 eV below the conduction-band bottom.", "Counting from the valence-band top, the study from r²SCAN's energies, in the same gap, has (+1/−1) at 0.33 eV; (−1/−3) at 0.61 eV.", "At a charge of −1, one S atom nearby moves 1.1 Å towards the site, and then has 1 S at 2.06 Å, while one other S atom moves 1.1 Å towards the site. At a charge of 0, with one unpaired electron and 63% of the atoms' spin on one Cu and one S, one S atom nearby moves 1.1 Å towards the site, and then has 1 S at 2.07 Å, while one other S atom moves 1.1 Å towards the site. At a charge of +1, one S atom nearby moves 3.1 Å, into the empty site, and then has 2 S at 2.14 to 2.26 Å.", "At a charge of −2, HSE06 leaves a force of 0.8 eV/Å, net of any in the perfect cell, on an atom of a localised state that misses being stable by 0.45 eV, so that state might gain up to some tenths of an eV by relaxing. At a charge of 0 a carrier has a wide orbital, which in so small a cell gains up to 0.12 eV too much by exchange with itself, so it may be bound that much less.", "The study in r²SCAN has these doubts, which the hybrid hasn't tested. With the Fermi level at the conduction-band bottom, Hg on In's site and a distant vacancy of Hg together cost 0.8 eV less, so there this vacancy may turn into such a pair. With the Fermi level at the conduction-band bottom, Cu on In's site and a distant vacancy of Cu together cost 1.1 eV less, so there this vacancy may turn into such a pair.", "In r²SCAN the crystal's bands meet or nearly do, so its step to the valence-band top is rough."]}, "run_times": {"this_property": ["Our DFT code, r²SCAN single point (16 atoms, 36 k-points): 11 s on 4 vCPUs (AMD EPYC 9R45).", "Our DFT code, HSE06 single point, 2 runs (16 atoms, 54 k-points): 1.8 to 2.6 min each on 16 vCPUs (AMD EPYC).", "Our DFT code, HSE06 single point with band energies (16 atoms, 54 k-points, bands at 4 k-points): 7.6 min on 16 vCPUs (AMD EPYC).", "Our DFT code, r²SCAN single point with band energies (16 atoms, 54 k-points, bands at 4 k-points): 28 s on 4 vCPUs (Intel Xeon 6975P-C).", "Our DFT code, r²SCAN DFPT permittivity and Born charges with their ground state (16 atoms, 36 k-points): 22 min on 4 vCPUs (AMD EPYC 9R45).", "Our DFT code, r²SCAN DFPT Γ-point phonons with their ground state (16 atoms, 36 k-points): 38 min on 16 vCPUs (AMD EPYC).", "pydefect, finite-size charge corrections, 47 runs: 1 to 5 s each on 4 vCPUs, summing to 1.7 min.", "Its runs, timed or not, include those on the perfect crystal, and the semilocal search for the defect's structures."]}}